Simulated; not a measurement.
{"formula": "Ca3SeO6", "space_group": "R-3", "property": "electronic permittivity and Born charges", "method": {"name": "HSE06 perturbation theory, with the ions held, on the structure from r²SCAN", "program": "dft", "known_error": "In our tests of HSE06 on 19 crystals without moments, the electronic permittivity was typically 2% from the measured one, and at worst 35% too low."}, "notes": ["The indices and the reflectance, at normal incidence, hold well below the gap and above the vibrations, and the polarisability is by Clausius and Mossotti's relation. A single permittivity is a mean over directions, and the single index and the reflectance follow from the mean electronic permittivity. The principal indices are listed lowest first, and the birefringence is their spread.", "Tensors have x along a and y in the plane of a and b, and a Born tensor is that of the atom at its site's listed position, with a row for each direction of the field. An element's sites are numbered in the structure's order.", "The structure's stability wasn't tested in HSE06.", "The remaining notes are on the crystal's structure and ground state.", "The gap in r²SCAN is typically 20 to 30% too narrow, by our tests."], "structure": {"cell": {"a": 9.181, "c": 10.778}, "sites": [["Ca", "18f", 0.0391, 0.2689, 0.2072], ["Se", "3a", 0, 0, 0], ["Se", "3b", 0, 0, 0.5], ["O", "18f", 0.026, 0.1716, 0.9016], ["O", "18f", 0.0264, 0.1768, 0.4063]], "relaxed_in": "r²SCAN", "starting_structure": "a calculated one from the Alexandria database"}, "values": {"electronic_permittivity": 3.18, "refractive_index": 1.78, "principal_refractive_indices": [1.766, 1.793, 1.793], "birefringence": 0.026, "reflectance_below_the_gap": 0.079, "electronic_polarisability_Å3_per_formula_unit": 13.2, "electronic_permittivity_tensor": [[3.21, 0, 0], [0, 3.21, 0], [0, 0, 3.12]], "born_charges_e": [{"site": "Ca", "mean": 2.37, "tensor": [[2.26, -0.06, -0.07], [0, 2.55, -0.06], [-0.24, 0.07, 2.31]]}, {"site": "Se1", "mean": 4.79, "tensor": [[4.66, 0.02, 0], [-0.02, 4.66, 0], [0, 0, 5.07]]}, {"site": "Se2", "mean": 4.8, "tensor": [[5.07, 0.17, 0], [-0.17, 5.07, 0], [0, 0, 4.27]]}, {"site": "O1", "mean": -1.99, "tensor": [[-1.82, 0.23, -0.22], [0.23, -2.3, 0.49], [-0.22, 0.52, -1.86]]}, {"site": "O2", "mean": -1.98, "tensor": [[-1.64, 0.18, -0.17], [0.2, -2.3, 0.52], [-0.14, 0.49, -2.0]]}]}, "ground_state": {"method": "r²SCAN", "program": "dft", "energy_above_hull_meV_per_atom": 28, "magnetic_order": "none"}, "notes_on_the_results": {"notes": ["The remaining notes are on the crystal's structure and ground state.", "Another structure of this formula, one built by analogy with a form of Ca₃TeO₆, in space group P2_1/c, lies 18 meV per atom below the crystal."]}, "run_times": {"this_property": ["HSE06 single point (20 atoms, 3×3×3 k-mesh): 17 s on 16 vCPUs (AMD EPYC).", "HSE06 DFPT permittivity and Born charges with their ground state (20 atoms, 3×3×3 k-mesh, further k-points of its own for the field's response): 79 s on 16 vCPUs (AMD EPYC).", "Together these used 26 vCPU-minutes."]}}